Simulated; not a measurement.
{"formula": "Li2C5O5·2H2O", "space_group": "C2/c", "property": "effective masses", "method": {"name": "r²SCAN+rVV10 without spin–orbit coupling or phonons, as the bare bands' conductivity masses, averaged over each edge's carriers at 300 K", "program": "The DFT code and BoltzTraP2 26.3.1"}, "notes": ["The layers lie in the bc plane.", "A carrier's mass is the harmonic mean over directions.", "The distance to the next band is the least at one k-point, among the states within 0.1 eV of the edge.", "A density-of-states mass gives the effective density of states at 300 K, and can lie under the conductivity mass where a band isn't parabolic.", "Values are capped at 50 mₑ. A heavier mass is only rough, and the interpolation's noise can make it far too light.", "Coordinates of k are in the reciprocal axes of the conventional cell.", "The remaining notes are on the crystal's structure and ground state.", "The gap in r²SCAN+rVV10 is typically 20 to 30% too narrow, by our tests."], "caution": "Some of these results are doubtful; see the notes after them.", "values": {"electron_mass_mₑ": 8.9, "electron_masses_by_direction_mₑ": {"at 2° from c": 4.6, "along b": 9.4, "at 2° from the normal to the bc plane": "over 50"}, "electron_mass_within_layers_mₑ": 6.2, "electron_density_of_states_mass_mₑ": 7.4, "effective_density_of_conduction_states_at_300_K_per_cm3": 5.1e+20, "conduction_bottom_at": "zone-boundary point k = (1, 0, 0)", "distance_to_the_next_conduction_band_eV": 0.13, "hole_mass_mₑ": 3.5, "hole_masses_by_direction_mₑ": {"along c": 1.6, "along b": 5.1, "normal to the bc plane": 30}, "hole_mass_within_layers_mₑ": 2.4, "hole_density_of_states_mass_mₑ": 4.3, "effective_density_of_valence_states_at_300_K_per_cm3": 2.2e+20, "valence_top_at": "Γ", "distance_to_the_next_valence_band_eV": 0.44}, "structure": {"cell": {"a": 14.863, "b": 7.564, "c": 6.38, "beta": 105.79}, "sites": [["Li", "8f", 0.112, 0.0584, 0.3128], ["H", "8f", 0.1983, 0.1389, 0.6865], ["H", "8f", 0.2435, 0.0388, 0.1328], ["C", "4e", 0, 0.7395, 0.25], ["C", "8f", 0.0513, 0.441, 0.275], ["C", "8f", 0.0827, 0.374, 0.791], ["O", "4e", 0, 0.9056, 0.25], ["O", "8f", 0.1024, 0.3091, 0.2988], ["O", "8f", 0.1654, 0.3239, 0.8317], ["O", "8f", 0.1835, 0.0242, 0.6151]], "relaxed_in": "r²SCAN+rVV10", "starting_structure": "a measured one from the Crystallography Open Database"}, "ground_state": {"method": "r²SCAN+rVV10", "program": "dft", "energy_above_hull_meV_per_atom": 177, "magnetic_order": "none"}, "notes_on_the_results": {"notes": ["Electrons, whose edge lies at the zone-boundary point k = (1, 0, 0): 4.57 mₑ at 2° from c, 9.45 along b and 71 at 2° from the normal to the bc plane, with a harmonic mean of 8.86. Within the layers the mass runs from 4.58 mₑ along c to 9.45 along b, with a harmonic mean of 6.17. Their density-of-states mass, with all bands and valleys, is 7.41 mₑ. At the edge's own wavevector, the next band lies 0.26 eV higher. Among the states within 0.1 eV of the edge, that vertical distance falls to about 0.13 eV."], "on_the_method": {"known_error": "We have no test on bands as narrow as its electrons' and holes', whose masses depend strongly on the functional, and whose real carriers often hop as small polarons."}}, "run_times": {"this_property": ["r²SCAN+rVV10 single point with band energies, 5 runs (36 atoms, 30 k-points): from 8 s (bands at 18 k-points) to 39 s (bands at 320 k-points) on 16 vCPUs (AMD EPYC), summing to 1.8 min.", "BoltzTraP2, band interpolation and Boltzmann transport (36 atoms, 6 bands, 300 irreducible k-points): 6 s on 4 vCPUs (AMD EPYC).", "Together these used 29 vCPU-minutes."]}}